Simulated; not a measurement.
{"formula": "Cs2PdSe8", "space_group": "I4_1/acd", "property": "the gap in a hybrid whose exact exchange follows the crystal's screening at every distance", "method": {"name": "a range-separated dielectric-dependent hybrid, starting from the crystal as relaxed in r²SCAN+rVV10", "program": "dft", "run_in": "DD-RSH-CAM with r²SCAN's spin–orbit coupling", "in_general": "DD-RSH-CAM (Chen et al., 2018, Phys. Rev. Materials 2, 073803) has full exact exchange at short range, and at long range a share 1/ε∞, by r²SCAN. Elements beyond Ni bring spin–orbit coupling, except beside some lanthanides. Zero-point motion is omitted. On 37 semiconductors without O or Cu, at measured cells, its mean error was 0.16 eV, and plain HSE06's 0.22. Many oxides' gaps are 0.5 to 1 eV too wide. The DFT code gives the permittivity, the screening and the levels. Our own scripts fit the range, and find the band edges, taking levels between the k-mesh's points from a like hybrid of shorter range.", "caveats": ["Where a band edge is made of d levels whose shell isn't full, DD-RSH-CAM's gap can be far too wide: by 1 to 3 eV in the monoxides from MnO to NiO (Liu et al., 2020, J. Phys.: Condens. Matter 32, 015502). In our tests it is 0.7 eV too wide in TiO₂, whose shell is empty, and in LiCoO₂, whose cobalt has no moment, it is 6.5 eV where HSE06 gives 4.2."]}, "notes": ["Where a band edge is made of d levels whose shell isn't full, DD-RSH-CAM's gap can be far too wide: by 1 to 3 eV in the monoxides from MnO to NiO (Liu et al., 2020, J. Phys.: Condens. Matter 32, 015502). In our tests it is 0.7 eV too wide in TiO₂, whose shell is empty, and in LiCoO₂, whose cobalt has no moment, it is 6.5 eV where HSE06 gives 4.2."], "caution": "Some of these results are doubtful; see the notes after them.", "values": {"band_gap_by_DD-RSH-CAM_in_eV": 2.59, "excess_of_the_least_direct_gap_over_the_band_gap_by_DD-RSH-CAM_in_eV": null, "electronic_permittivity_by_r²SCAN": 6.08, "inverse_range_of_the_screening_in_Å⁻¹": 1.13}, "structure": {"origin_choice": 2, "cell": {"a": 15.015, "c": 12.819}, "sites": [["Cs", "16f", 0.1164, 0.3664, 0.125], ["Pd", "8a", 0, 0.25, 0.375], ["Se", "32g", 0.0295, 0.0902, 0.8856], ["Se", "32g", 0.0953, 0.0031, 0.343]], "relaxed_in": "r²SCAN+rVV10", "starting_structure": "a calculated one from the Materials Project"}, "notes_on_the_results": {"notes": ["The DFT code calculated the crystal as relaxed in r²SCAN+rVV10, with no atom moved, and made its orbitals self-consistent in the dielectric-dependent hybrid DD-RSH-CAM. Here its share of exact exchange falls from 100% at short range to 16.5% at long range, and the rest is PBE's. The share is half way down when two electrons are 0.42 Å apart.", "The share at long range is the inverse of the electronic permittivity, which by perturbation theory in r²SCAN is 6.08, the mean of the principal values 5.21, 6.51 and 6.51.", "The inverse range, μ = 1.13 Å⁻¹, is fitted to the screening, as calculated at 3258 wavevectors in the random-phase approximation on r²SCAN's bands.", "Band gap in DD-RSH-CAM, with r²SCAN's change from spin–orbit coupling: 2.59 eV. Without the coupling the band gap is 2.60 eV, direct, at a point near k = (1, 0, 0.07). Here k is in the reciprocal axes of the conventional cell.", "The hybrid's own run with the coupling didn't finish, so the change that the coupling makes is r²SCAN's. Where that change is large, the gap may be up to 0.2 eV too wide. Whether it is direct with the coupling isn't known."], "on_the_method": {"caveats": ["The hybrid's own run with the coupling didn't finish, so the change that the coupling makes is r²SCAN's. Where that change is large, the gap may be up to 0.2 eV too wide."]}}, "run_times": {"this_calculation": ["r²SCAN DFPT permittivity and Born charges with their ground state (44 atoms, 3×3×3 k-mesh, further k-points of its own for the field's response): 9.3 min on 16 vCPUs (Intel Xeon).", "RPA@r²SCAN dielectric matrix at one q-point with its ground state (44 atoms, 1 k-point, 6,028 empty bands, 100 eV screening cutoff): 21 min on 16 vCPUs (Intel Xeon).", "DD-RSH-CAM single point (44 atoms, 4 k-points): 13 min on 32 vCPUs (Intel Xeon).", "DD-RSH-CAM's screened stand-in single point with band energies (44 atoms, 4 k-points, bands at 1 k-point): 13 min on 32 vCPUs (AMD EPYC).", "r²SCAN+SOC single point with band energies (44 atoms, 4 k-points, with a search for the band edges over many further k-points): 1.8 min on 16 vCPUs (Intel Xeon).", "The DFT code, check of an input that wasn't run, unfinished: 13 s on 32 vCPUs (AMD EPYC).", "r²SCAN single point (44 atoms, 2×2×2 k-mesh): 28 s on 4 vCPUs (AMD EPYC).", "r²SCAN single point (44 atoms, 3×3×3 k-mesh): 36 s on 16 vCPUs (Intel Xeon).", "r²SCAN single point with band energies, 3 runs (44 atoms, 2×2×2 k-mesh): from 25 s (bands at 11 k-points) to 1.8 min (bands at 20 k-points) on 16 vCPUs, summing to 3.0 min.", "Together these used 24 vCPU-hours."]}}